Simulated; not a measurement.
{"formula": "C14H8Cl4N2OS", "space_group": "P-1", "property": "refractive index and optical absorption", "method": {"name": "r²SCAN+rVV10 by independent particles, moved to HSE06's gap, without excitons, local fields, phonons or spin–orbit coupling", "program": "dft", "known_error": "In our tests on three crystals of molecules or rare-gas atoms the refractive index was 6 to 9% too high, partly because their relaxed cells are denser than the measured ones."}, "notes": ["Local fields, which are strong in a molecule or a molecular ion, would lower the index most along its bonds, and can halve the birefringence, though they hardly changed a carbonate's.", "The onsets rest on HSE06's gap, which is too narrow in such crystals, and leave out excitons, which lower a real edge and so take back much of that error, or reverse it. In our two tests, that gap lay 0.3 and 0.4 eV above the measured edge of absorption.", "Coordinates of k are in the reciprocal axes of the conventional cell.", "The remaining notes are on the crystal's structure and ground state.", "In a crystal of molecules, the gap in r²SCAN+rVV10 was typically 35 to 45% narrower than by G₀W₀ in our tests."], "values": {"refractive_index_at_long_wavelengths": 1.85, "electronic_permittivity": 3.42, "refractive_index_at_589_nm": 1.91, "refractive_index_at_589_nm_by_polarisation": {"at 29° from c": 1.72, "at 17° from a": 1.95, "at 53° from b": 2.04}, "birefringence_at_long_wavelengths": 0.289, "birefringence_at_589_nm": 0.317, "abbe_number": 20, "onset_of_direct_absorption_at_1_per_μm_eV": 3.9, "onset_above_band_gap_eV": 0.1, "onset_of_direct_absorption_at_10_per_μm_eV": 3.96, "direct_absorption_at_589_nm_per_μm": 0, "efficiency_of_an_ideal_solar_cell_0.5_μm_thick_by_direct_absorption_percent": 0.1}, "structure": {"cell": {"a": 6.906, "b": 10.769, "c": 10.792, "alpha": 99.6, "beta": 95.39, "gamma": 106.91}, "sites": [["C", "2i", 0.0081, 0.2537, 0.107], ["C", "2i", 0.0112, 0.0228, 0.3404], ["C", "2i", 0.0233, 0.3862, 0.151], ["C", "2i", 0.0321, 0.8665, 0.5988], ["C", "2i", 0.1202, 0.2363, 0.4828], ["C", "2i", 0.1465, 0.5737, 0.8807], ["C", "2i", 0.1715, 0.8369, 0.9615], ["C", "2i", 0.2082, 0.0134, 0.3644], ["C", "2i", 0.2169, 0.4821, 0.2278], ["C", "2i", 0.3176, 0.2285, 0.5021], ["C", "2i", 0.3275, 0.662, 0.9501], ["C", "2i", 0.3388, 0.7938, 0.9885], ["C", "2i", 0.3466, 0.6042, 0.4505], ["C", "2i", 0.3608, 0.1161, 0.4446], ["H", "2i", 0.0643, 0.4716, 0.3825], ["H", "2i", 0.0863, 0.3231, 0.5295], ["H", "2i", 0.1842, 0.8584, 0.6185], ["H", "2i", 0.1778, 0.9388, 0.9943], ["H", "2i", 0.4555, 0.6269, 0.9726], ["H", "2i", 0.4794, 0.8641, 0.0425], ["H", "2i", 0.4552, 0.3659, 0.6748], ["H", "2i", 0.5132, 0.1087, 0.4623], ["O", "2i", 0.3713, 0.5256, 0.1818], ["N", "2i", 0.202, 0.5142, 0.3546], ["N", "2i", 0.4752, 0.3327, 0.5839], ["S", "2i", 0.2913, 0.6238, 0.599], ["Cl", "2i", 0.1279, 0.4082, 0.8347], ["Cl", "2i", 0.1764, 0.0989, 0.7679], ["Cl", "2i", 0.2196, 0.2025, 0.1384], ["Cl", "2i", 0.2673, 0.8759, 0.2945]], "relaxed_in": "r²SCAN+rVV10", "starting_structure": "a measured one from the Crystallography Open Database"}, "ground_state": {"method": "r²SCAN+rVV10", "program": "dft", "energy_above_hull_meV_per_atom": 272, "magnetic_order": "none"}, "notes_on_the_results": {"notes": ["Every transition is moved up by 0.83 eV, which makes the least direct gap 3.85 eV, as in HSE06. The band gap in HSE06 is 3.80 eV, and without phonons nothing is absorbed between the two.", "The transition across r²SCAN+rVV10's least direct gap, at the zone-boundary point k = (0, 0, 0.5), is forbidden or nearly so: its Kane energy 2|p|²/m is under 0.01 eV. The first transition at that point whose mean Kane energy is 1 eV or more lies 1.17 eV higher.", "Some polarisation reaches 1 per μm at 3.89 eV, and at 4.18 eV all of them do, a spread of 0.30 eV. The first polarisation lies at 49° from a and the last at 22° from b, 72° apart.", "Up to 11 eV, the mean ε₂, smoothed by 0.1 eV, has peaks of 4.6 at 5.8 eV, 1.3 at 7.3 eV and 1.6 at 8.4 eV.", "The remaining notes are on the crystal's structure and ground state.", "Its volume ends 5% smaller than in the measured structure from which it began. The calculation leaves out thermal and zero-point expansion."]}, "run_times": {"this_property": ["HSE06 single point with band energies (60 atoms, 12 k-points, bands at 6 k-points): 86 s on 32 vCPUs (Intel Xeon).", "r²SCAN+rVV10 single point with independent-particle optics (60 atoms, 24 k-points, 12-point k-mesh for the optics, 280 bands, k·p interpolation between the k-points): 88 s on 16 vCPUs (Intel Xeon).", "r²SCAN+rVV10 single point with independent-particle optics (60 atoms, 24 k-points, 1 k-point for the optics, 90 empty bands): 46 s on 16 vCPUs (Intel Xeon).", "Together these used 82 vCPU-minutes."]}}